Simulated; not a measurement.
{"formula": "GaAlP2", "space_group": "P-4m2", "property": "point defect", "of": {"defect": "Mg on Al's site"}, "method": {"name": "HSE06 supercell at one k-point, with the atoms held where r²SCAN left them after a search in PBEsol, and corrected for its size", "program": "VASP 6.6.1, with our DFT code for the band gap and the permittivities, and pydefect 0.10.1 for the correction", "known_error": "Only two deep acceptors' levels were checked, which were 0.06 and 0.13 eV deeper than measured."}, "notes": ["Charges from +1 to −1 were calculated, in a supercell of 48 atoms whose images lie 10.2 Å apart. There, at one mean-value k-point, away from Γ, VASP relaxed seven defect structures with PBEsol, and then, with r²SCAN, the best at each charge that the defect held. A relaxation stops, often at its first step in the second functional, once it is predicted to gain under 4 meV more in the first or 8 meV in the second, and that gain is counted. One that runs out of steps may have up to 50 meV left. The size correction (after Kumagai and Oba) uses a static permittivity of 10.4 to 10.5 by axis.", "Only the nearest neighbours are listed, so longer bonds may be left out.", "A shallow level's depth isn't the hybrid's own, since the model takes its mass and permittivity from the study in r²SCAN.", "The remaining notes are on the crystal's structure and ground state.", "The gap in r²SCAN is typically 20 to 30% too narrow, by our tests."], "caution": "Some of these results are doubtful; see the notes after them.", "values": {"host_band_gap_eV": 2.29, "stable_charges": [0, -1], "transition_levels": [{"charges": "0/-1", "above_valence_band_eV": 0.06, "below_conduction_band_eV": 2.23, "kind": "shallow acceptor"}]}, "structure": {"cell": {"a": 3.867, "c": 5.464}, "sites": [["Ga", "1a", 0, 0, 0], ["Al", "1c", 0.5, 0.5, 0.5], ["P", "2g", 0, 0.5, 0.2501]], "relaxed_in": "r²SCAN", "starting_structure": "a calculated one from the Materials Project"}, "ground_state": {"method": "r²SCAN", "program": "our DFT code", "energy_above_hull_meV_per_atom": 4, "magnetic_order": "none"}, "notes_on_the_results": {"notes": ["VASP then ran HSE06 on two of the defect's structures and on the perfect cell, with the atoms held. Those are the states that were stable in r²SCAN or might become so, and the hybrid hasn't tested any other charge. The valence-band top is the perfect cell's highest level, moved by r²SCAN's step from its k-point to the true top, and the gap of 2.3 eV is HSE06's by our DFT code.", "As the Fermi level rises through the gap, the defect's charge goes from 0 to −1. (0/−1) is shallow: no deeper state of its hole was found, and a hydrogen-like model with a calculated band mass of 0.48 free-electron masses binds it by roughly 0.06 eV. No positive state was found to be stable in the gap.", "Counting from the valence-band top, the study from r²SCAN's energies, in the same gap, has (0/−1) shallow, about 0.06 eV from the valence-band top by a hydrogen-like model.", "At a charge of −1, it has 4 P at 2.46 Å, where Al had 4 P at 2.37 Å.", "In HSE06 some of the charge is in a band at a charge of 0, so that state is left out.", "These further numbers aren't settled. A state at a charge of 0 isn't counted, since some of the charge is in a band. If it is counted, then by HSE06's own states, at 0 and −1, (0/−1) lies 0.31 eV above the valence-band top. The energy of so spread a hole depends on the cell. At its one k-point, the perfect crystal's highest filled level lies 0.12 eV below the valence-band top, and the hole gains up to 0.13 eV by exchange with itself.", "Another form of this crystal is 1 meV per atom lower, so this one may be unstable to a distortion that this supercell can't hold."]}, "run_times": {"this_property": ["Our DFT code, r²SCAN single point (4 atoms, 108 k-points): 3 s on 4 vCPUs (AMD EPYC 9R45).", "Our DFT code, HSE06 single point with band energies (4 atoms, 108 k-points, bands at 1 k-point): 12 s on 16 vCPUs (Intel Xeon).", "Our DFT code, r²SCAN single point with band energies (4 atoms, 216 k-points, bands at 4 k-points): 5 s on 4 vCPUs (Intel Xeon 6975P-C).", "Our DFT code, r²SCAN DFPT Γ-point phonons, permittivity and Born charges with their ground state (4 atoms, 245 k-points, 700-point k-mesh for the density and further k-points of its own for the field's response): 22 s on 4 vCPUs (Intel Xeon 6975P-C).", "pydefect, finite-size charge corrections, 7 runs: 2 to 3 s each on 4 vCPUs, summing to 18 s.", "Its runs, timed or not, include those on the perfect crystal, and the semilocal search for the defect's structures."]}}